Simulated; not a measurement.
{"formula": "YCoZn", "space_group": "Pnma", "property": "electric field gradients and quadrupole couplings", "method": {"name": "r²SCAN", "program": "dft", "known_error": "In our tests on 74 crystals, none a known magnet or with a U, 83 quadrupole couplings lay typically 10% from the measured ones, but small ones can be far off, and in four salts with nearly degenerate d orbitals Fe's Mössbauer splittings were mostly 1.6 to 3 times too large."}, "notes": ["The gradients are for atoms at rest. Vzz is the tensor's principal value of largest size. A coupling is the size of eQVzz/h, for the isotope's tabulated quadrupole moment Q (Stone, IAEA, INDC(NDS)-0833, 2021).", "The gradients are those of the magnetic state, whose order, uneven filling of the orbitals or slight distortion can give a site a gradient or an asymmetry that the structure's symmetry forbids. Where it makes a site's atoms differ, the largest is given. An NQR line leaves out the hyperfine field of that order, which would split it.", "The remaining notes are on the crystal's structure and ground state.", "r²SCAN puts the magnetic metals Cr, Fe and Co too low in energy beside many of their compounds, so one that has been made can seem unstable, most of all where that element is among its competing phases.", "r²SCAN can give a metal moments that are too large, or that the real one lacks, and can choose the wrong order."], "caution": "Some of these results are doubtful; see the notes after them.", "values": {"sites": {"Y": {"Vzz_1e21_V_per_m2": 2.72, "asymmetry": 0.03}, "Co": {"Vzz_1e21_V_per_m2": -1.09, "asymmetry": 0.95, "Vzz_axis": "towards a neighbouring Zn", "isotope": "59Co", "quadrupole_coupling_size_MHz": 11.1, "highest_NQR_line_MHz": 2.14}, "Zn": {"Vzz_1e21_V_per_m2": -4.33, "asymmetry": 0.07, "isotope": "67Zn", "quadrupole_coupling_size_MHz": 12.8, "highest_NQR_line_MHz": 3.83}}}, "structure": {"cell": {"a": 6.895, "b": 3.838, "c": 8.162}, "sites": [["Y", "4c", 0.0386, 0.25, 0.1819], ["Co", "4c", 0.2633, 0.25, 0.8801], ["Zn", "4c", 0.1354, 0.25, 0.5596]], "relaxed_in": "r²SCAN", "starting_structure": "a guess, made by putting other elements into another crystal's structure, and relaxing or resizing it with learned potentials"}, "ground_state": {"method": "r²SCAN", "program": "dft", "energy_above_hull_meV_per_atom": 128, "magnetic_order": "antiferromagnetic"}, "notes_on_the_results": {"notes": ["By Löwdin's projections, Co's d orbitals hold 7.94 electrons, and dxy + dx²−y² − (dxz + dyz)/2 − dz² is −0.01, with z along the axis of Vzz. These counts move charge from anions to cations, so they compare only between sites with like neighbours, and to about 0.03 electron. A positive imbalance makes Vzz more positive, but uneven p orbitals, which aren't counted, often outweigh it.", "At Y and Zn, a coarser mesh of k-points may change the gradient by up to a quarter, or by 0.04 × 10²¹ V/m² where it is small.", "Where the asymmetry is near 1, Vzz's sign and axis say little."]}, "run_times": {"this_property": ["r²SCAN single point with electric field gradients, 2 runs (12 atoms, spin-polarised): 1.9 min (396 k-points) and 2.1 min (910 k-points) on 16 vCPUs.", "r²SCAN single point (12 atoms, 396 k-points, spin-polarised): 3.3 min on 16 vCPUs (Intel Xeon).", "Together these used 1.9 vCPU-hours."]}}